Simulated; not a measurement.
{"formula": "Ba2YGaS5", "space_group": "Cmc2_1", "property": "spontaneous polarisation and its reversal", "method": {"name": "r²SCAN+rVV10, by the Berry phase along a path from a relaxed non-polar structure, at 0 K", "program": "The DFT code, with our own scripts for that structure, the path, the branch and the barrier", "known_error": "In our tests on 22 ferroelectric phases, the polarisation at 0 K was typically 28% from the one measured at finite temperature and usually too high, by half or more in all five with barriers under 5 meV per atom. At worst it was 6.6 times the measured one in SrBi₂Ta₂O₉ and 3.5 times in Sn₂P₂S₆, or 1.9 and 2.3 times other published values, which we took up only after seeing those misses. No measurement tests the barrier or the field."}, "notes": ["The polarisation is the change from the reference, a non-polar structure halfway to the reversed crystal, on the one branch that the Berry phase follows over 6 points of a path from there to the crystal, which are interpolated and not relaxed. It is the charge that this route carries, and one that moves other atoms, or turns whole molecules, can give another size or the opposite sign.", "The reference was relaxed with its symmetry held, and is given with its own axes, origin and order of sites.", "The ideal field comes from the path's steepest slope of the energy against the polarisation, with the whole crystal turning over at once. Real crystals switch at far lower fields, by moving the walls between domains, if they don't break down first.", "Of two far references that were found, DFT was given only the one that a learned potential, PET-OMat, chose after relaxing each itself. No value here is the potential's.", "References were sought only in the crystal's primitive cell. An antipolar order that needs a larger cell wasn't tried, and could lie far lower, even below the crystal.", "The remaining notes are on the crystal's structure and ground state.", "The gap in r²SCAN+rVV10 is typically 20 to 30% too narrow, by our tests."], "caution": "Some of these results are doubtful; see the notes after them.", "values": {"spontaneous_polarisation_μC_per_cm2": 30.1, "switching_barrier_upper_bound_meV_per_atom": 194, "polar_well_depth_upper_bound_meV_per_atom": 185, "ideal_switching_field_upper_bound_MV_per_cm": 101, "its_components_along_the_axes_μC_per_cm2": {"c": 30.1}, "quanta_between_branches_μC_per_cm2": {"c": 44.1}, "shifts_along_the_polarisation_Å": {"Ba1": 0.36, "Ba2": 0.01, "Y": -0.09, "Ga": 1.21, "S1": -0.05, "S2": -0.04, "S3": 0.0, "S4": 0.16, "S5": -0.07}, "reference_band_gap_eV": 0.35, "reference_energy_above_the_crystal_meV_per_atom": 185, "reference_structure": {"space_group": "Cmcm", "cell": {"a": 4.133, "b": 19.521, "c": 11.876}, "sites": [["Ba", "8f", 0, 0.3967, 0.0573], ["Y", "4c", 0, 0.7273, 0.25], ["Ga", "4c", 0, 0.1018, 0.25], ["S", "4a", 0, 0, 0], ["S", "4c", 0, 0.5491, 0.25], ["S", "4c", 0, 0.8553, 0.25], ["S", "8f", 0, 0.1898, 0.1076]]}}, "structure": {"cell": {"a": 4.029, "b": 18.018, "c": 12.892}, "sites": [["Ba", "4a", 0, 0.1187, 0], ["Ba", "4a", 0, 0.1297, 0.3578], ["Y", "4a", 0, 0.2034, 0.6577], ["Ga", "4a", 0, 0.4435, 0.2584], ["S", "4a", 0, 0.0424, 0.6608], ["S", "4a", 0, 0.2967, 0.0191], ["S", "4a", 0, 0.3185, 0.3067], ["S", "4a", 0, 0.3482, 0.6766], ["S", "4a", 0, 0.4978, 0.9095]], "relaxed_in": "r²SCAN+rVV10", "starting_structure": "a calculated one from the Alexandria database"}, "ground_state": {"method": "r²SCAN+rVV10", "program": "dft", "energy_above_hull_meV_per_atom": 21, "magnetic_order": "none"}, "notes_on_the_results": {"notes": ["The shifts of the crystal's sites run from the reference to the crystal, and are measured from the mean of the S atoms. The largest shift in any direction is 1.46 Å, of Ga.", "The path has a hump, 68% of the way from the crystal to the reference. It may be far smaller or absent on a better path, and another route could be easier. Without the hump, the barrier would be the reference's own height.", "The path has a gap at every point that was calculated.", "The search went on to far references, which take a large shear, or a shift of over 1.2 Å for some atom or 0.56 Å as a root mean square. Their paths' values are printed only for comparison, since a real crystal may well not switch by so long a route.", "A far one, in space group C2/c, lies 304 meV per atom above the crystal. Its unrelaxed path's barrier is 482 meV per atom, and it carries 58.1 μC/cm².", "The remaining notes are on the crystal's structure and ground state.", "The crystal lies 21 meV per atom above another structure of this formula, one built by analogy with a form of Ba₂YGaSe₅, in space group P-1."]}, "run_times": {"this_property": ["r²SCAN+rVV10 relaxation, 4 runs (18 atoms): from 7 s (40 k-points, 2 steps) to 21 s (20 k-points, 11 steps) on 16 vCPUs (AMD EPYC), summing to 56 s.", "r²SCAN+rVV10 single point, 2 runs (18 atoms, 80 k-points): 9 to 14 s each on 16 vCPUs (AMD EPYC).", "r²SCAN+rVV10 single point with band energies, 4 runs (18 atoms): from 8 s (20 k-points, bands at 10 k-points) to 20 s (80 k-points, bands at 69 k-points) on 16 vCPUs (AMD EPYC), summing to 55 s.", "r²SCAN+rVV10 single point with Berry-phase polarisation, 17 runs (18 atoms): from 10 s (108 k-points) to 18 s (98 k-points) on 16 vCPUs (AMD EPYC), summing to 4.3 min.", "The learned potential PET-OMat, screening of polarisation-switching paths (18 atoms, 2 paths): 16 s on 4 vCPUs (Intel Xeon).", "Together these used 1.8 vCPU-hours."]}}